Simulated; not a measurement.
{"formula": "Ba3(PO4)2", "space_group": "R-3m", "property": "point defect", "of": {"defect": "Y on Ba's site", "site": ["Ba", "3a", 0, 0, 0]}, "method": {"name": "HSE06 supercell at one k-point, with the atoms held where r²SCAN left them after a search in PBEsol, and corrected for its size", "program": "VASP 6.6.1, with our DFT code for the band gap and the permittivities, and pydefect 0.10.1 for the correction", "known_error": "Twenty donors' levels were 0.13 eV from measured ones on average, but the eight deeper than 0.1 eV were 0.3 off and the worst 1.2."}, "notes": ["This Y has its usual valence at a charge of +1, so at −3 the last electrons may be trapped on the host's atoms beside it. Only the nearest neighbours are listed, so longer bonds may be left out.", "The remaining notes are on the crystal's structure and ground state.", "The gap in r²SCAN is typically 20 to 30% too narrow, by our tests."], "values": {"host_band_gap_eV": 7.0, "stable_charges": [1, 0, -1, -3], "transition_levels": [{"charges": "+1/0", "above_valence_band_eV": 5.9, "below_conduction_band_eV": 1.1}, {"charges": "0/-1", "above_valence_band_eV": 5.92, "below_conduction_band_eV": 1.08}, {"charges": "-1/-3", "above_valence_band_eV": 5.97, "below_conduction_band_eV": 1.03}]}, "structure": {"cell": {"a": 5.613, "c": 21.063}, "sites": [["Ba", "3a", 0, 0, 0], ["Ba", "6c", 0, 0, 0.2088], ["P", "6c", 0, 0, 0.4075], ["O", "6c", 0, 0, 0.3345], ["O", "18h", 0.1501, 0.8499, 0.5674]], "relaxed_in": "r²SCAN", "starting_structure": "a measured one from the Crystallography Open Database"}, "ground_state": {"method": "r²SCAN", "program": "our DFT code", "energy_above_hull_meV_per_atom": 0, "magnetic_order": "none"}, "notes_on_the_results": {"notes": ["Charges from +1 to −3 were calculated, in a supercell of 52 atoms whose images lie 9.6 Å apart. There, at one mean-value k-point, away from Γ, VASP relaxed 26 defect structures with PBEsol, and then, with r²SCAN, the best at each charge that the defect held. A relaxation stops, often at its first step in the second functional, once it is predicted to gain under 4 meV more in the first or 8 meV in the second, and that gain is counted. One that runs out of steps may have up to 50 meV left. The size correction (after Kumagai and Oba) uses a static permittivity of 9.8 to 15.7 by axis. Of two sites it is on the one that is lowest at a charge of +1, by 0.14 eV in PBEsol. Its other charges were started only there, and on another site its levels may differ.", "VASP then ran HSE06 on five of the defect's structures and on the perfect cell, with the atoms held. Those are the states that were stable in r²SCAN or might become so, and the hybrid hasn't tested any other charge. The valence-band top is the perfect cell's highest level, moved by r²SCAN's step from its k-point to the true top, and the gap of 7.0 eV is HSE06's by our DFT code.", "As the Fermi level rises through the gap, the defect's charge goes from +1 to 0, then −1, then −3. (+1/0) lies 5.90 eV above the valence-band top and 1.10 eV below the conduction-band bottom. (0/−1) lies 5.92 eV above the valence-band top and 1.08 eV below the conduction-band bottom. (−1/−3) lies 5.97 eV above the valence-band top and 1.03 eV below the conduction-band bottom. It takes more than one electron at once (negative U), and there the charge −2 lies 0.23 eV higher.", "Counting from the valence-band top, the study from r²SCAN's energies, in the same gap, has (+1/0) at 5.84 eV; (0/−1) at 5.95 eV; (−1/−3) at 5.99 eV.", "At a charge of +1, it has 8 O at 2.43 to 2.61 Å, where Ba had 12 O at 2.75 to 3.24 Å (of which 4 O are now 3.54 to 3.85 Å away), and lies 0.4 Å off the site. At a charge of 0, with one unpaired electron and 89% of the atoms' spin on one Y, it has 8 O at 2.52 to 2.78 Å, where Ba had 12 O at 2.75 to 3.24 Å (of which 4 O are now 3.67 Å away), and lies 0.3 Å off the site. At a charge of −1, it has 7 O at 2.05 to 2.86 Å, where Ba had 12 O at 2.75 to 3.24 Å (of which 5 O are now 2.98 to 4.43 Å away), and lies 0.5 Å off the site, and 2 O atoms have moved 1.8 to 1.9 Å off their sites. At a charge of −3, it has 7 O at 2.00 to 2.86 Å, where Ba had 12 O at 2.75 to 3.24 Å (of which 5 O are now 3.52 to 4.19 Å away), and lies 0.5 Å off the site, and 2 O atoms have moved 1.8 to 2.4 Å off their sites.", "The charge 0 is stable by only 0.01 eV, which is within this method's error, so it may not be stable at all. In the study in r²SCAN, the last two electrons at a charge of −3 leave the spin as it was, and this Y's bonds about as long. So they may be a pair that the perfect crystal would trap too, which wasn't calculated, and that charge may not be the defect's own. HSE06 often makes so wide a gap too narrow, by a few tenths of an eV or, in the widest, by over 2 eV, so levels may lie further from one edge or both than is given, and one just inside the true gap may be missed."]}, "run_times": {"this_property": ["Our DFT code, r²SCAN single point (13 atoms, 4×4×4 k-mesh): 9 s on 4 vCPUs (AMD EPYC).", "Our DFT code, HSE06 single point with band energies (13 atoms, 36 k-points, bands at 4 k-points): 43 s on 16 vCPUs (AMD EPYC).", "Our DFT code, r²SCAN single point with band energies (13 atoms, 108 k-points, bands at 4 k-points): 7 s on 4 vCPUs (AMD EPYC).", "Our DFT code, r²SCAN DFPT Γ-point phonons, permittivity and Born charges with their ground state (13 atoms, 4×4×4 k-mesh, further k-points of its own for the field's response): 19 s on 16 vCPUs (AMD EPYC).", "pydefect, finite-size charge corrections, 32 runs: 2 to 3 s each on 4 vCPUs (AMD EPYC), summing to 72 s.", "Its runs, timed or not, include those on the perfect crystal, and the semilocal search for the defect's structures."]}}